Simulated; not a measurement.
{"formula": "Tl2GeS3", "space_group": "P-1", "property": "refractive index and optical absorption", "method": {"name": "r²SCAN+rVV10 by independent particles, moved to HSE06's gap, without excitons, local fields, phonons or spin–orbit coupling", "program": "dft", "known_error": "In our tests on 54 crystals with direct gaps over 1.2 eV, it missed the refractive index measured below the gap by 3% on average, while Abbe numbers were about a quarter too high, and absorption near the edge was often only half the measured."}, "notes": ["If p, d or f levels of Tl form a band edge, spin–orbit coupling mixes them, which can brighten a weak or forbidden transition, though not one that parity forbids, and can shrink the spread between polarisations.", "The onsets share the error of HSE06's gap. In our tests on 150 semiconductors to which it gave 1 to 4 eV, HSE06 missed the measured gap by 0.3 eV on average, and was up to about 1 eV too narrow in ionic ones.", "Coordinates of k are in the reciprocal axes of the conventional cell.", "The remaining notes are on the crystal's structure and ground state.", "The gap in r²SCAN+rVV10 is typically 20 to 30% too narrow, by our tests."], "caution": "Some of these results are doubtful; see the notes after them.", "structure": {"cell": {"a": 6.699, "b": 6.655, "c": 8.385, "alpha": 90.83, "beta": 68.78, "gamma": 67.44}, "sites": [["Tl", "2i", 0.1131, 0.059, 0.1714], ["Tl", "2i", 0.2548, 0.3127, 0.6126], ["Ge", "2i", 0.4307, 0.4527, 0.1862], ["S", "2i", 0.2375, 0.5284, 0.0046], ["S", "2i", 0.2454, 0.7114, 0.4142], ["S", "2i", 0.4907, 0.8842, 0.7663]], "relaxed_in": "r²SCAN+rVV10", "starting_structure": "a calculated one from the Materials Project"}, "values": {"refractive_index_at_long_wavelengths": 2.64, "electronic_permittivity": 6.95, "refractive_index_at_589_nm": 2.9, "refractive_index_at_589_nm_by_polarisation": {"at 35° from a": 2.77, "at 55° from a": 2.85, "at 26° from c": 3.06}, "birefringence_at_long_wavelengths": 0.197, "birefringence_at_589_nm": 0.284, "abbe_number": null, "onset_of_direct_absorption_at_1_per_μm_eV": 2.58, "onset_above_band_gap_eV": 0.39, "onset_of_direct_absorption_at_10_per_μm_eV": 2.91, "direct_absorption_at_589_nm_per_μm": 0, "efficiency_of_an_ideal_solar_cell_0.5_μm_thick_by_direct_absorption_percent": 9.7}, "ground_state": {"method": "r²SCAN+rVV10", "program": "dft", "energy_above_hull_meV_per_atom": 0, "magnetic_order": "none"}, "notes_on_the_results": {"notes": ["Every transition is moved up by 0.46 eV, which makes the least direct gap 2.43 eV, as in HSE06. The band gap in HSE06 is 2.19 eV, and without phonons nothing is absorbed between the two.", "The transition across r²SCAN+rVV10's least direct gap, at the zone-boundary point k = (0.5, 0.5, 0), is weak: its Kane energy 2|p|²/m is 0.18 eV, as a mean over polarisations. The first transition at that point whose mean Kane energy is 1 eV or more lies 1.30 eV higher.", "Some polarisation reaches 1 per μm at 2.55 eV, and at 2.72 eV all of them do, a spread of 0.17 eV. The first polarisation lies at 18° from c and the last at 25° from b, 65° apart.", "Up to 9 eV, the mean ε₂, smoothed, has a peak of 9.6 at 5.9 eV.", "The mean index rises by 0.3326 from 656 to 486 nm, for an Abbe number of 5.7, which doesn't count, since the crystal absorbs at or near those wavelengths.", "Sunlight (AM1.5G) offers 10.9 mA/cm² above the band gap of 2.19 eV, of which a film 500 nm thick on a mirror, with no reflection at its front, absorbs 5.6 by direct transitions. With only the radiative loss of a perfect absorber with that gap, a film's efficiency would be 9.7%.", "Spin–orbit coupling, which is left out, narrows the least direct gap by 0.12 eV, and may move the onsets by as much.", "The remaining notes are on the crystal's structure and ground state.", "Learned potentials relaxed some other structures of this formula and put them higher, and DFT didn't calculate them, so one may still be lower."]}, "run_times": {"this_property": ["HSE06 single point with band energies (12 atoms, 36 k-points, bands at 8 k-points): 39 s on 16 vCPUs (AMD EPYC).", "r²SCAN+rVV10 single point with independent-particle optics, 2 runs (12 atoms, 60 k-points): 13 s (1 k-point for the optics, 22 empty bands) and 2.2 min (58 empty bands) on 16 vCPUs (AMD EPYC).", "Together these used 50 vCPU-minutes."]}}